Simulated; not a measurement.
{"formula": "La3As2O7Br", "space_group": "P4_2/mnm", "property": "lattice thermal conductivity", "of": {"temperature_K": 300}, "method": {"name": "harmonic phonons by finite displacements in r²SCAN", "program": "Our DFT code for the forces and phonopy 4.13 for the interpolation, with our own scripts for the force constants and sums", "known_error": "In our tests of r²SCAN, 11 of 136 crystals with a measured structure had an imaginary mode, and in 7 crystals whose lowest mode was at 20i to 73i cm⁻¹, VASP's lay within 9 cm⁻¹ of it."}, "notes": ["The remaining notes are on the crystal's structure and ground state.", "The gap in r²SCAN is typically 20 to 30% too narrow, by our tests."], "caution": "Some of these results are doubtful; see the notes after them.", "values": {"conductivity_W_per_m_K": null}, "structure": {"cell": {"a": 13.087, "c": 5.601}, "sites": [["La", "4f", 0.239, 0.239, 0], ["La", "8i", 0.0459, 0.6375, 0], ["As", "8i", 0.2867, 0.5288, 0], ["O", "4d", 0, 0.5, 0.25], ["O", "8i", 0.207, 0.4205, 0], ["O", "16k", 0.0931, 0.2806, 0.2645], ["Br", "4g", 0.1467, 0.8533, 0]], "relaxed_in": "r²SCAN", "starting_structure": "a calculated one from the Materials Project"}, "ground_state": {"method": "r²SCAN", "program": "our DFT code", "energy_above_hull_meV_per_atom": 0, "magnetic_order": "none"}, "notes_on_the_results": {"notes": ["No conductivity was calculated, since the Boltzmann equation needs every phonon to be real.", "There are imaginary modes at 3 of the 6 wavevectors that were calculated. The lowest calculated mode is 45i cm⁻¹ at Γ. It has 40% of its kinetic energy on La, 31% on O and 25% on Br, and moves the atoms mostly along c. O moves furthest. So the crystal would distort at 0 K, unless zero-point motion prevents it. Heat can make such a structure stable, which harmonic phonons can't show."]}, "run_times": {"this_property": ["Our DFT code, r²SCAN single point (52 atoms, 16 k-points): 86 s on 4 vCPUs (Intel Xeon).", "Our DFT code, r²SCAN single point, 102 runs: from 24 s (52 atoms, 16 k-points) to 3.5 min (104 atoms, 8 k-points) on 16 vCPUs, summing to 2.3 h.", "Our DFT code, r²SCAN DFPT permittivity and Born charges with their ground state (52 atoms, 12 k-points, further k-points of its own for the field's response): 81 s on 16 vCPUs (Intel Xeon).", "phonopy, phonon spectrum and thermal properties from given force constants (52 atoms): 15 s on 4 vCPUs (Intel Xeon).", "phonopy, phonon density of states from given force constants (52 atoms): 5 s on 4 vCPUs (Intel Xeon).", "Together these used 38 vCPU-hours."]}}